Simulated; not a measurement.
{"formula": "Ga(SO4)F", "space_group": "C2/c", "property": "phonon spectrum", "method": {"name": "harmonic phonons by finite displacements in r²SCAN", "program": "The DFT code for the forces and phonopy 4.13 for the interpolation, with our own scripts for the force constants and sums", "known_error": "In our tests of r²SCAN on insulators without moments, the highest optical frequency at Γ, without any longitudinal shift, was typically 1.3% from the measured one (91 crystals) and the entropy at 298 K 1.2% (62), with nine in ten within about 6 and 4%, but one soft polar mode was 30% too low."}, "notes": ["The force constants are from frozen waves at 6 distinct wavevectors, on a superlattice that is at least 10 Å across.", "The LO–TO splitting is from Born charges and ε∞ found by perturbation theory with r²SCAN.", "The optical frequencies at Γ are without the shift of the longitudinal modes.", "The sums over the modes are given whether or not the crystal survives to each temperature, and leave out anharmonicity and thermal expansion.", "An instability between the calculated wavevectors could be missed, as could a weak one to a uniform strain.", "The Debye temperature is that of a Debye spectrum with the same mean frequency, and can lie far from the usual one, which rests on the sound waves.", "The dispersion's lines are in the reciprocal axes of the conventional cell, and run from Γ up to the wave that doubles the primitive cell. A point with * is interpolated, which is least sure for the lowest branches, and can make a real mode imaginary. At ζ = 0 the longitudinal modes have their shift for that direction.", "Wavevectors q are in the reciprocal axes of the conventional cell.", "The remaining notes are on the crystal's structure and ground state.", "The gap in r²SCAN is typically 20 to 30% too narrow, by our tests."], "structure": {"cell": {"a": 7.17, "b": 7.021, "c": 7.179, "beta": 119.77}, "sites": [["Ga", "4c", 0.25, 0.25, 0], ["S", "4e", 0, 0.1336, 0.25], ["O", "8f", 0.0986, 0.261, 0.1606], ["O", "8f", 0.1662, 0.0156, 0.4229], ["F", "4e", 0, 0.6639, 0.25]], "relaxed_in": "r²SCAN", "starting_structure": "a calculated one, made by putting other elements into a structure from the Materials Project or the Crystallography Open Database and relaxing it with the learned potential PET-OMat"}, "values": {"has_imaginary_modes": false, "highest_frequency_cm-1": 1270, "optical_frequencies_at_gamma_cm-1": [102, 117, 132, 134, 152, 183, 188, 205, 214, 226, 230, 238, 276, 281, 293, 307, 327, 383, 387, 414, 418, 495, 506, 518, 535, 576, 579, 636, 647, 652, 660, 1071, 1074, 1084, 1111, 1122, 1142, 1155, 1209], "highest_longitudinal_frequency_at_gamma_cm-1": 1270, "frequencies_at_zone_boundary_cm-1": {"q = (1/2, 1/2, 1/2)": [70, 73, 98, 117, 130, 140, 154, 175, 178, 194, 196, 223, 235, 249, 251, 264, 280, 285, 342, 354, 382, 397, 407, 422, 498, 508, 514, 538, 574, 580, 624, 653, 659, 665, 1063, 1076, 1098, 1134, 1138, 1149, 1167, 1270], "q = (1/2, 1/2, 0)": [72, 103, 110, 117, 142, 158, 162, 176, 180, 197, 203, 209, 220, 227, 262, 267, 286, 304, 335, 335, 366, 376, 406, 420, 500, 510, 522, 539, 569, 582, 642, 650, 657, 663, 1068, 1069, 1097, 1114, 1139, 1146, 1194, 1255], "q = (1, 0, 0)": [87, 110, 111, 133, 133, 143, 167, 172, 193, 195, 212, 216, 233, 247, 255, 268, 292, 294, 317, 319, 390, 395, 401, 428, 504, 509, 509, 535, 560, 585, 636, 649, 654, 665, 1063, 1068, 1086, 1123, 1157, 1177, 1206, 1227], "q = (0, 0, 1/2)": [88, 88, 105, 105, 120, 120, 143, 143, 175, 175, 208, 208, 228, 228, 253, 253, 307, 307, 333, 333, 373, 373, 417, 417, 507, 507, 543, 543, 577, 577, 643, 643, 659, 659, 1069, 1069, 1098, 1098, 1148, 1148, 1224, 1224], "q = (1, 0, 1/2)": [100, 100, 134, 134, 155, 155, 187, 187, 193, 193, 207, 207, 227, 227, 252, 252, 303, 303, 334, 334, 368, 368, 412, 412, 509, 509, 525, 525, 575, 575, 636, 636, 664, 664, 1064, 1064, 1116, 1116, 1156, 1156, 1219, 1219]}, "dispersion_cm-1": {"(ζ, 0, 0)": {"ζ = 0": [0, 0, 0, 102, 117, 132, 134, 152, 184, 205, 208, 214, 230, 238, 250, 276, 293, 306, 307, 327, 383, 400, 414, 418, 495, 506, 518, 572, 578, 579, 644, 647, 652, 660, 1071, 1074, 1084, 1111, 1133, 1155, 1209, 1234], "ζ = 1/2*": [87, 100, 120, 123, 146, 149, 155, 169, 186, 197, 198, 206, 225, 228, 251, 252, 296, 310, 333, 341, 366, 375, 406, 422, 503, 512, 522, 543, 567, 580, 630, 644, 657, 668, 1062, 1075, 1097, 1113, 1151, 1160, 1215, 1221], "ζ = 1": [87, 110, 111, 133, 133, 143, 167, 172, 193, 195, 212, 216, 233, 247, 255, 268, 292, 294, 317, 319, 390, 395, 401, 428, 504, 509, 509, 535, 560, 585, 636, 649, 654, 665, 1063, 1068, 1086, 1123, 1157, 1177, 1206, 1227]}, "(0, ζ, 0)": {"ζ = 0": [0, 0, 0, 102, 117, 132, 134, 152, 183, 188, 205, 226, 229, 237, 238, 276, 281, 293, 327, 354, 387, 404, 414, 419, 495, 506, 529, 535, 576, 579, 636, 647, 652, 666, 1071, 1079, 1084, 1111, 1122, 1142, 1209, 1263], "ζ = 1/2*": [61, 84, 90, 101, 137, 151, 163, 167, 179, 192, 214, 228, 231, 235, 254, 260, 288, 290, 327, 332, 391, 395, 402, 424, 503, 506, 520, 538, 569, 582, 619, 651, 660, 665, 1062, 1077, 1081, 1132, 1141, 1155, 1196, 1245], "ζ = 1": [87, 110, 111, 133, 133, 143, 167, 172, 193, 195, 212, 216, 233, 247, 255, 268, 292, 294, 317, 319, 390, 395, 401, 428, 504, 509, 509, 535, 560, 585, 636, 649, 654, 665, 1063, 1068, 1086, 1123, 1157, 1177, 1206, 1227]}, "(0, 0, ζ)": {"ζ = 0": [0, 0, 0, 102, 117, 132, 134, 152, 183, 205, 207, 214, 230, 238, 250, 276, 293, 304, 307, 327, 383, 400, 414, 418, 495, 506, 518, 563, 579, 587, 647, 647, 652, 660, 1071, 1074, 1084, 1111, 1135, 1155, 1209, 1237], "ζ = 1/4*": [42, 58, 89, 112, 114, 127, 137, 141, 174, 197, 206, 218, 221, 241, 243, 268, 301, 307, 309, 342, 369, 392, 416, 418, 499, 515, 518, 560, 577, 582, 642, 648, 654, 661, 1071, 1071, 1090, 1106, 1141, 1153, 1214, 1233], "ζ = 1/2": [88, 88, 105, 105, 120, 120, 143, 143, 175, 175, 208, 208, 228, 228, 253, 253, 307, 307, 333, 333, 373, 373, 417, 417, 507, 507, 543, 543, 577, 577, 643, 643, 659, 659, 1069, 1069, 1098, 1098, 1148, 1148, 1224, 1224]}}, "density_of_states": {"bin_width_cm-1": 100, "percent_of_modes": [5, 20, 17, 11, 5, 14, 10, 0, 0, 0, 6, 9, 3]}, "mean_frequency_cm-1": 489, "mean_frequency_by_element_cm-1": {"Ga": 239, "S": 708, "O": 537, "F": 329}, "debye_temperature_of_the_mean_frequency_K": 938, "widest_gap_cm-1": 391, "branch_groups": [{"branches": 24, "range_cm-1": [0, 446], "kinetic_energy_percent": {"O": 51, "Ga": 24, "F": 18}}, {"branches": 6, "range_cm-1": [495, 587], "kinetic_energy_percent": {"O": 57, "F": 29, "S": 10}}, {"branches": 4, "range_cm-1": [619, 669], "kinetic_energy_percent": {"O": 72, "S": 26}}, {"branches": 8, "range_cm-1": [1060, 1270], "kinetic_energy_percent": {"O": 69, "S": 31}}], "zero_point_energy_meV_per_atom": 90.9, "vibrational_free_energy_meV_per_atom": {"50 K": 91, "100 K": 90, "200 K": 82, "298 K": 68, "600 K": -6, "1000 K": -156}, "vibrational_entropy_J_per_K_mol_atoms": {"50 K": 0.9, "100 K": 3.9, "200 K": 10.7, "298 K": 16.5, "600 K": 30.0, "1000 K": 41.5}, "isochoric_heat_capacity_J_per_K_mol_atoms": {"50 K": 2.3, "100 K": 6.7, "200 K": 12.9, "298 K": 16.5, "600 K": 21.5, "1000 K": 23.5}, "isochoric_specific_heat_at_298_K_J_per_g_K": 0.624, "mean_on_site_force_constant_N_per_m": {"Ga": 303, "S": 1271, "O": 396, "F": 148}, "rms_displacement_along_one_axis_at_298_K_Å": {"Ga": 0.072, "S": 0.069, "O": 0.1, "F": 0.099}, "rms_displacement_along_one_axis_at_0_K_Å": {"Ga": 0.037, "S": 0.039, "O": 0.059, "F": 0.06}, "rms_displacement_by_axis_at_298_K_Å": {"Ga": {"a": 0.067, "b": 0.08, "c": 0.067}, "S": {"a": 0.065, "b": 0.069, "c": 0.066}, "O": {"a": 0.103, "b": 0.089, "c": 0.102}, "F": {"a": 0.11, "b": 0.099, "c": 0.11}}}, "ground_state": {"method": "r²SCAN", "program": "dft", "energy_above_hull_meV_per_atom": 0, "magnetic_order": "none"}, "notes_on_the_results": {"notes": ["The zone's boundary is listed only where a wave doubles the cell. The softest mode there has 50% of its kinetic energy on Ga, 33% on O and 11% on F. Ga moves furthest."]}, "run_times": {"this_property": ["r²SCAN single point, 27 runs (14 atoms, 72 k-points): 11 to 15 s each on 4 vCPUs (AMD EPYC), summing to 6.3 min.", "r²SCAN single point, 80 runs (28 atoms, 36 k-points): 5 to 12 s each on 16 vCPUs (AMD EPYC), summing to 13 min.", "r²SCAN DFPT permittivity and Born charges with their ground state (14 atoms, 72 k-points, further k-points of its own for the field's response): 13 s on 16 vCPUs (AMD EPYC).", "phonopy, phonon spectrum and thermal properties from given force constants (14 atoms): 6 s on 4 vCPUs (AMD EPYC).", "phonopy, phonon density of states from given force constants (14 atoms): 3 s on 4 vCPUs (AMD EPYC).", "phonopy, phonon dispersion from given force constants (14 atoms): 2 s on 4 vCPUs (AMD EPYC).", "Together these used 3.8 vCPU-hours."]}}